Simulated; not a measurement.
{"formula": "TiMoC2", "space_group": "R3m", "property": "Raman spectrum", "method": {"name": "harmonic modes at Γ, from force constants by perturbation theory in r²SCAN", "program": "The DFT code, with our own scripts for the modes and their symmetries", "known_error": "In our tests on 8 metals, half of 23 measured Raman lines were met within 2.1%, but three were 13 to 15% off."}, "notes": ["Only a few kinds of bond are examined in naming a mode's motion, so it may also stretch others.", "The lines' areas aren't calculated.", "The k-points can move a metal's low modes far: in our tests a denser mesh raised one by half in one metal, and made a large imaginary one real in another."], "caution": "Some of these results are doubtful; see the notes after them.", "structure": {"cell": {"a": 3.005, "c": 15.748}, "sites": [["Ti", "3a", 0, 0, 0], ["Mo", "3a", 0, 0, 0.1758], ["C", "3a", 0, 0, 0.4226], ["C", "3a", 0, 0, 0.5902]], "relaxed_in": "r²SCAN", "starting_structure": "a calculated one from the Alexandria database"}, "values": {"lines_allowed_by_symmetry": 6, "strongest_line_cm-1": null, "strongest_line_percent_of_area": null, "strongest_line_efficiency_1e-9_per_cm_per_sr": null, "total_efficiency_1e-9_per_cm_per_sr": null, "lines": [{"frequency_cm-1": 220, "symmetry": "E", "kinetic_energy_and_motion": "Ti 66%, Mo 33%"}, {"frequency_cm-1": 405, "symmetry": "A1", "kinetic_energy_and_motion": "Ti 64%, Mo 35%"}, {"frequency_cm-1": 517, "symmetry": "E", "kinetic_energy_and_motion": "C 95%; stretches Mo–C and Ti–C"}, {"frequency_cm-1": 603, "symmetry": "A1", "kinetic_energy_and_motion": "C 86%; stretches Mo–C and Ti–C"}, {"frequency_cm-1": 687, "symmetry": "E", "kinetic_energy_and_motion": "C 90%; stretches Mo–C and Ti–C"}, {"frequency_cm-1": 739, "symmetry": "A1", "kinetic_energy_and_motion": "C 100%; stretches Mo–C and Ti–C"}], "optical_modes_by_where_symmetry_allows_them": {"Raman and infrared": "3A1 + 3E"}}, "ground_state": {"method": "r²SCAN", "program": "dft", "energy_above_hull_meV_per_atom": 53, "magnetic_order": "none"}, "notes_on_the_results": {"notes": ["In r²SCAN the crystal has no gap, so any laser would be in resonance.", "A separate calculation of its harmonic spectrum, by frozen waves, found no imaginary mode at its own wavevectors.", "The remaining notes are on the crystal's structure and ground state.", "The crystal lies 53 meV per atom above another structure of this formula, one from our own calculations in space group P6_3/mmc."]}, "run_times": {"this_property": ["r²SCAN DFPT Γ-point phonons with their ground state (4 atoms, 5,324 k-points): 16 min on 16 vCPUs (Intel Xeon)."]}}